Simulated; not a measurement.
{"formula": "C28H26N4NiS4", "space_group": "P-1", "property": "effective masses", "method": {"name": "r²SCAN+rVV10 without spin–orbit coupling or phonons, as the bare bands' conductivity masses, averaged over each edge's carriers at 300 K", "program": "The DFT code and BoltzTraP2 26.3.1"}, "notes": ["A carrier's mass is the harmonic mean over directions.", "The distance to the next band is the least at one k-point, among the states within 0.1 eV of the edge.", "A density-of-states mass gives the effective density of states at 300 K, and can lie under the conductivity mass where a band isn't parabolic.", "Values are capped at 50 mₑ. A heavier mass is only rough, and the interpolation's noise can make it far too light.", "Coordinates of k are in the reciprocal axes of the conventional cell."], "caution": "Some of these results are doubtful; see the notes after them.", "structure": {"cell": {"a": 6.297, "b": 9.748, "c": 11.407, "alpha": 74.2, "beta": 81.11, "gamma": 72.31}, "sites": [["N", "2i", 0.4118, 0.1509, 0.1343], ["N", "2i", 0.4464, 0.2302, 0.5246], ["H", "2i", 0.0559, 0.1534, 0.3341], ["H", "2i", 0.0998, 0.7369, 0.4849], ["H", "2i", 0.1658, 0.3097, 0.6314], ["H", "2i", 0.141, 0.6426, 0.2587], ["H", "2i", 0.1531, 0.4741, 0.129], ["H", "2i", 0.1378, 0.6939, 0.853], ["H", "2i", 0.15, 0.527, 0.7204], ["H", "2i", 0.3164, 0.785, 0.9704], ["H", "2i", 0.2941, 0.8547, 0.5924], ["H", "2i", 0.3188, 0.9387, 0.7589], ["H", "2i", 0.4174, 0.3228, 0.9794], ["H", "2i", 0.4831, 0.9587, 0.2727], ["H", "2i", 0.4867, 0.6401, 0.3378], ["Ni", "1a", 0, 0, 0], ["C", "2i", 0.0781, 0.2362, 0.4878], ["C", "2i", 0.1645, 0.1753, 0.3878], ["C", "2i", 0.2259, 0.2619, 0.5527], ["C", "2i", 0.2712, 0.1043, 0.09], ["C", "2i", 0.2989, 0.567, 0.2364], ["C", "2i", 0.3056, 0.473, 0.1632], ["C", "2i", 0.2959, 0.6206, 0.8271], ["C", "2i", 0.3032, 0.5264, 0.7531], ["C", "2i", 0.3938, 0.142, 0.3565], ["C", "2i", 0.502, 0.0707, 0.2526], ["C", "2i", 0.4939, 0.5669, 0.2799], ["C", "2i", 0.5259, 0.1715, 0.4287], ["C", "2i", 0.4886, 0.7316, 0.9399], ["C", "2i", 0.5082, 0.3768, 0.1324], ["S", "2i", 0.1546, 0.9639, 0.1687], ["S", "2i", 0.1769, 0.1724, 0.9463]], "relaxed_in": "r²SCAN+rVV10", "starting_structure": "a measured one from the Crystallography Open Database"}, "values": {"electron_mass_mₑ": 20, "electron_masses_by_direction_mₑ": {"at 20° from [111]": 10, "at 21° from [11−1]": 24, "at 8° from [1−10]": "over 50"}, "electron_density_of_states_mass_mₑ": 10, "effective_density_of_conduction_states_at_300_K_per_cm3": 8e+20, "conduction_bottom_at": "zone-boundary point k = (0.5, 0, 0.5)", "distance_to_the_next_conduction_band_eV": 0.13, "hole_mass_mₑ": 13, "hole_masses_by_direction_mₑ": {"along a": 4.4, "at 15° from the normal to the ac plane": "over 50", "normal to the ab plane": "over 50"}, "hole_density_of_states_mass_mₑ": 9.2, "effective_density_of_valence_states_at_300_K_per_cm3": 7e+20, "valence_top_at": "zone-boundary point k = (0, 0.5, 0.5)", "distance_to_the_next_valence_band_eV": 0.13}, "ground_state": {"method": "r²SCAN+rVV10", "program": "dft", "energy_above_hull_meV_per_atom": 195, "magnetic_order": "none"}, "notes_on_the_results": {"notes": ["Electrons, whose edge lies at the zone-boundary point k = (0.5, 0, 0.5): 10.3 mₑ at 20° from [111], 23.9 at 21° from [11−1] and 69 at 8° from [1−10], with a harmonic mean of 19.6. Their density-of-states mass, with all bands and valleys, is 10.0 mₑ. At the edge's own wavevector, the next band lies 0.63 eV higher. Among the states within 0.1 eV of the edge, that vertical distance falls to about 0.13 eV.", "Holes, whose edge lies at the zone-boundary point k = (0, 0.5, 0.5): 4.38 mₑ along a, 180 at 15° from the normal to the ac plane and 2400 normal to the ab plane, with a harmonic mean of 12.8. Their density-of-states mass, with all bands and valleys, is 9.24 mₑ. At the edge's own wavevector, the next band lies 0.20 eV lower. Among the states within 0.1 eV of the edge, that vertical distance falls to about 0.13 eV.", "HSE06 puts the conduction bottom at zone-boundary point k = (0, 0.5, 0), so the electrons' masses may differ from these.", "HSE06 puts the valence top at zone-boundary point k = (0, 0.5, 0), so the holes' masses may differ from these.", "The gap of these bands, 1.87 eV, is well under HSE06's with spin–orbit coupling, 3.46, so their edges may be other states than the real ones, or have other shapes.", "The remaining notes are on the crystal's structure and ground state.", "Its volume ends 7% smaller than in the measured structure from which it began. The calculation leaves out thermal and zero-point expansion.", "In our tests on crystals of molecules, so narrow a gap in r²SCAN+rVV10 was typically 40 to 50% narrower than HSE06's."], "on_the_method": {"known_error": "We have no test on crystals of molecules or on bands as narrow as its electrons' and holes', whose masses depend strongly on the functional, and whose real carriers often hop as small polarons."}}, "run_times": {"this_property": ["r²SCAN+rVV10 single point with band energies, 5 runs (63 atoms, 24 k-points): from 11 s (bands at 1 k-point) to 93 s (bands at 320 k-points) on 16 vCPUs, summing to 3.9 min.", "BoltzTraP2, band interpolation and Boltzmann transport (63 atoms, 5 bands, 296 irreducible k-points): 2 s on 4 vCPUs (AMD EPYC).", "Together these used 62 vCPU-minutes."]}}